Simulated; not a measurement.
{"formula": "LiCrGe2O6", "space_group": "P2_1/c", "property": "relaxed structure and ground state", "method": {"name": "optB86b-vdW", "program": "VASP 6.6.1", "in_general": "The crystal is relaxed with density functional theory in VASP, a plane-wave PAW code, using optB86b-vdW, a nonlocal van der Waals functional, with spin. DFT starts from a learned potential's guess (PET-MAD or PET-OMat) where that lies near the starting structure, and from the starting structure too where the guess goes far. A few collinear magnetic orders are tried wherever a moment survives, and the relaxation keeps the starting symmetry unless such an order lowers it. All this is at 0 K, for perfectly ordered crystals, without zero-point energy, spin–orbit coupling or a Hubbard U. VASP gives the energies, forces and stresses, and our own optimiser moves the atoms and the cell, with the stress corrected for the finite cutoff.", "caveats": ["This functional's exchange is a GGA's, which makes a magnetic insulator's gap far too narrow, or closes it. In our test rev-vdW-DF2 gave NiCl₂ 1.0 eV, where HSE06 gave 4.2."]}, "notes": ["This functional's exchange is a GGA's, which makes a magnetic insulator's gap far too narrow, or closes it. In our test rev-vdW-DF2 gave NiCl₂ 1.0 eV, where HSE06 gave 4.2."], "structure": {"cell": {"a": 9.613, "b": 8.72, "c": 5.338, "beta": 103.07}, "sites": [["Li", "4e", 0.2422, 0.0127, 0.457], ["Cr", "4e", 0.2483, 0.6604, 0.456], ["Ge", "4e", 0.0548, 0.1579, 0.8296], ["Ge", "4e", 0.454, 0.1545, 0.2253], ["O", "4e", 0.1138, 0.1825, 0.1691], ["O", "4e", 0.1332, 0.506, 0.2394], ["O", "4e", 0.1362, 0.667, 0.737], ["O", "4e", 0.3561, 0.6647, 0.1779], ["O", "4e", 0.3816, 0.2044, 0.4941], ["O", "4e", 0.3867, 0.5294, 0.6664]], "relaxed_in": "optB86b-vdW", "starting_structure": "a measured one from the Crystallography Open Database", "before_relaxation": {"space_group": "P2_1/c", "cell": {"a": 9.52, "b": 8.719, "c": 5.341, "beta": 103.15}, "sites": [["Li", "4e", 0.2429, 0.0141, 0.4639], ["Cr", "4e", 0.2487, 0.6599, 0.4614], ["Ge", "4e", 0.0542, 0.1584, 0.8246], ["Ge", "4e", 0.4532, 0.1556, 0.2266], ["O", "4e", 0.1129, 0.1891, 0.1577], ["O", "4e", 0.1308, 0.5072, 0.2447], ["O", "4e", 0.1359, 0.6679, 0.7409], ["O", "4e", 0.3573, 0.6675, 0.1841], ["O", "4e", 0.3824, 0.2094, 0.4903], ["O", "4e", 0.3858, 0.5259, 0.6688]]}}, "values": {"volume_Å3_per_atom": 10.9, "density_g_per_cm3": 4.57, "formation_energy_eV_per_atom": -1.944, "band_gap_eV": 1.85, "least_direct_gap_eV": 1.85, "magnetic_order": "antiferromagnetic", "net_spin_moment_μB_per_formula_unit": 0.0, "largest_atomic_spin_moment_μB": 2.31}, "measured": ["Measured at 295 K: a = 9.520 Å, b = 8.719 Å, c = 5.341 Å and β = 103.15° (Redhammer et al., Acta Crystallographica C, 2008; COD 2016855). The relaxed volume is 1.0% larger. In the measured cell, the relaxed fractional coordinates put every atom within 0.09 Å of its measured place."], "notes_on_the_results": {"notes": ["Relaxed LiCrGe₂O₆: space group P2_1/c, 40 atoms in the primitive cell, 10.90 Å³ per atom, 4.57 g/cm³", "Neighbours: Li has 6 O at 2.03 to 2.33 Å [LiO₆ octahedron, uneven bonds, angles 74 to 115°]. Cr has 6 O at 1.91 to 2.06 Å [CrO₆ octahedron, angles 81 to 99°]. Ge1 and Ge2 have 4 O at 1.73 to 1.79 Å [GeO₄ tetrahedron, angles 100 to 118°]. O1 and O5 have 2 Ge at 1.77 to 1.79 Å (121 to 125° apart) and 1 Li at 2.12 to 2.28 Å. O2 has 1 Ge at 1.73 Å, 1 Cr at 1.95 Å and 1 Li at 2.03 Å. O3 and O4 have 1 Ge at 1.78 to 1.79 Å, 2 Cr at 1.99 to 2.06 Å and 1 Li at 2.08 to 2.10 Å. O6 has 1 Ge at 1.73 Å, 1 Cr at 1.91 Å (Ge–O–Cr 147°) and 1 Li at 2.33 Å. The shortest Li–Ge distance is 2.89 Å, Li–Cr 3.05 Å, Cr–Cr 3.09 Å, Ge–Ge 3.11 Å and Cr–Ge 3.22 Å.", "Formation energy: −1.944 eV per atom, from bcc Li (space group Im-3m), antiferromagnetic bcc Cr (space group Im-3m), Ge (space group Fd-3m) and O₂ molecules.", "Magnetism: antiferromagnetic, with no net moment. Spins are opposed in all of the Cr–Cr pairs at 3.09 Å. The spins form alternating (1 0 −1) layers, 2.5 Å apart. The moments within atomic spheres, whose radii are about 0.4 of each atom's shortest bond and so grow with it, are Cr ±2.31 μB.", "This is the lowest state found from 12 collinear starts. On the structure relaxed from parallel spins, rougher runs with fewer k-points give the states these energies in meV per Cr, by the share of Cr–Cr pairs that are opposed: half at 3.11 Å, none at 5.50 Å and all at 5.62 Å, −5.2; half at 3.11 Å, all at 5.50 Å and all at 5.62 Å, −4.0; half at 3.11 Å, all at 5.50 Å and none at 5.62 Å, −3.3; this order (all at 3.11 Å, all at 5.50 Å and all at 5.62 Å), −2.5; parallel, 0. With each relaxed and with the full k-points, this state lies 4.4 meV per Cr below parallel spins. The order that is lowest in the list ends 1.3 meV per Cr above this one. The list leaves out further states, from −2.5 up.", "Band gap (optB86b-vdW): 1.85 eV, direct, at Γ. The valence bands are as high at the zone-boundary point k = (0.5, 0, −0.5), to within 0.01 eV. Here k is in the reciprocal axes of the conventional cell."]}, "run_times": {"this_calculation": ["VASP, optB86b-vdW single point, 19 runs: from 1.9 min (40 atoms, 12 k-points, light settings) to 62 min (80 atoms, 3×3×3 k-mesh, spin-polarised) on 32 vCPUs, summing to 5.6 h.", "The learned potential PET-OMat, finite-difference Hessian to precondition DFT's relaxation, 4 runs: from 16 s (40 atoms) to 39 s (80 atoms) on 4 vCPUs, summing to 1.9 min.", "VASP, optB86b-vdW relaxation, 5 runs (spin-polarised): from 19 min (40 atoms, 16 k-points, 3 steps) to 1.7 h (80 atoms, 8 k-points, 4 steps) on 32 vCPUs, summing to 4.0 h.", "VASP, optB86b-vdW single point with band energies (40 atoms, 54 k-points, bands at 88 k-points, spin-polarised): 50 min on 32 vCPUs (AMD EPYC).", "Together these used 334 vCPU-hours."]}}